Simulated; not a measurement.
{"formula": "VNi6Pt2", "space_group": "C2/m", "property": "plasma frequency and Fermi velocity", "method": {"name": "r²SCAN", "program": "The DFT code and BoltzTraP2 26.3.1", "known_error": "In our tests on 28 metals, its plasma frequencies missed the measured ones by 13% in the median and were mostly too high, most of all in the magnets Fe and FeSn, at 1.7 and 2.6 times the measured."}, "notes": ["BoltzTraP2 interpolated the bands from 4302 irreducible k-points. The sums over the Fermi surface are at 300 K, without spin–orbit coupling. The plasma frequency is Drude's, unscreened. All electrons are taken to have one mean free path λ, which isn't calculated. Correlations that make electrons heavier are left out.", "These are the figures of the magnetic order that is given, and can change much with that order.", "The remaining notes are on the crystal's structure and ground state.", "r²SCAN can give a metal moments that are too large, or that the real one lacks, and can choose the wrong order."], "values": {"plasma_frequency_eV": 3.73, "rms_fermi_velocity_1e5_m_per_s": 2.66, "resistivity_times_mean_free_path_1e-16_ohm_m2": 10.9, "lowest_plasma_frequency_eV": 3.32, "highest_plasma_frequency_eV": 4.03, "resistivity_times_mean_free_path_along_best_axis_1e-16_ohm_m2": 9.63, "resistivity_times_mean_free_path_along_worst_axis_1e-16_ohm_m2": 13.2, "spin_polarisation_of_current_percent": 13}, "structure": {"cell": {"a": 10.875, "b": 3.581, "c": 5.797, "beta": 108.44}, "sites": [["V", "2a", 0, 0, 0], ["Ni", "4i", 0.1193, 0, 0.6849], ["Ni", "4i", 0.226, 0, 0.3268], ["Ni", "4i", 0.3301, 0, 0.9973], ["Pt", "4i", 0.4442, 0, 0.6732]], "relaxed_in": "r²SCAN", "starting_structure": "a calculated one from the Alexandria database"}, "ground_state": {"method": "r²SCAN", "program": "dft", "energy_above_hull_meV_per_atom": 32, "magnetic_order": "ferrimagnetic"}, "notes_on_the_results": {"notes": ["The plasma frequency is 4.03 eV along b, 3.82 at 10° from the normal to the bc plane and 3.32 at 10° from c, with a root mean square of 3.73.", "The resistivity times λ is 9.63 × 10⁻¹⁶ Ω m² along b, 10.4 at 17° from the normal to the bc plane and 13.2 at 17° from c, with a harmonic mean of 10.9.", "The mean plasma frequency is 2.81 eV for the majority spin and 2.46 eV for the minority spin, which add in squares. In these sums the two spins have 0.27 and 0.62 states per eV and atom, with root-mean-square velocities of 3.64 and 2.10 × 10⁵ m/s. With one relaxation time, the current's spin polarisation is 13%, in favour of the majority spin."]}, "run_times": {"this_property": ["r²SCAN single point with band energies, 19 runs (9 atoms, 972 k-points, spin-polarised): from 25 s (bands at 378 k-points) to 71 s (bands at 478 k-points) on 16 vCPUs (AMD EPYC), summing to 14 min.", "BoltzTraP2, band interpolation and Boltzmann transport, 3 runs (9 atoms): from 6 s (15 bands, 221 irreducible k-points) to 16 s (16 bands, 1,513 irreducible k-points) on 4 vCPUs (AMD EPYC), summing to 30 s.", "BoltzTraP2, band interpolation and Boltzmann transport (9 atoms, 16 bands, 4,302 irreducible k-points): 48 s on 32 vCPUs (Intel Xeon).", "Together these used 4.1 vCPU-hours."]}}